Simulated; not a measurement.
{"formula": "InGaO3", "space_group": "R-3", "property": "point defect", "of": {"defect": "interstitial H"}, "method": {"name": "DD-RSH-CAM supercell at one k-point, with the atoms held where r²SCAN left them after a search in PBEsol, and corrected for its size", "program": "VASP 6.6.1, with our DFT code for the band gap and the permittivities, and pydefect 0.10.1 for the correction", "known_error": "Hydrogen's levels were 0.13 eV from measured ones on average in eight semiconductors, though in wide gaps it came out deep where a shallow state is also seen."}, "notes": ["Charges from +1 to −1 were calculated, in a supercell of 80 atoms whose images lie 10.5 Å apart. There, at one mean-value k-point, away from Γ, VASP relaxed ten defect structures with PBEsol, and then, with r²SCAN, the best at each charge that the defect held. A relaxation stops, often at its first step in the second functional, once it is predicted to gain under 4 meV more in the first or 8 meV in the second, and that gain is counted. One that runs out of steps may have up to 50 meV left. The size correction (after Kumagai and Oba) uses a static permittivity of 12.1 to 16.2 by axis.", "VASP then ran DD-RSH-CAM on four of the defect's structures and on the perfect cell, with the atoms held. Those are the states that were stable in r²SCAN or might become so, and the hybrid hasn't tested any other charge. The valence-band top is the perfect cell's highest level, moved by r²SCAN's step from its k-point to the true top, and the gap of 4.5 eV is DD-RSH-CAM's by our DFT code. DD-RSH-CAM's share of exact exchange falls from 100% at short range to 23% at long range, which is the inverse of the crystal's electronic permittivity, and is half way between at 0.3 Å.", "Only its likeliest places were calculated, so a lower one may have been missed. Only the nearest neighbours are listed, so longer bonds may be left out.", "The remaining notes are on the crystal's structure and ground state.", "The gap of an oxide of Zn, Cd, In or tetravalent Sn in r²SCAN is often half the real one."], "caution": "Some of these results are doubtful; see the notes after them.", "structure": {"cell": {"a": 5.226, "c": 14.113}, "sites": [["In", "6c", 0, 0, 0.1382], ["Ga", "6c", 0, 0, 0.3504], ["O", "18f", 0.0223, 0.3797, 0.9216]], "relaxed_in": "r²SCAN", "starting_structure": "a calculated one from the Alexandria database"}, "values": {"host_band_gap_eV": 4.49, "stable_charges": [1, 0], "transition_levels": [{"charges": "+1/0", "above_valence_band_eV": 4.47, "below_conduction_band_eV": 0.02, "kind": "shallow donor"}]}, "ground_state": {"method": "r²SCAN", "program": "our DFT code", "energy_above_hull_meV_per_atom": 44, "magnetic_order": "none"}, "notes_on_the_results": {"notes": ["As the Fermi level rises through the gap, the defect's charge goes from +1 to 0. (+1/0) is shallow: no deeper state of its electron was found, and a hydrogen-like model with a calculated band mass of 0.22 free-electron masses binds it by roughly 0.017 eV. No negative state was found to be stable in the gap.", "Counting from the valence-band top, the study from r²SCAN's energies, in HSE06's gap of 3.4 eV, has (+1/0) shallow, about 0.017 eV from the conduction-band bottom by a hydrogen-like model.", "At a charge of +1, it has 1 O at 0.99 Å.", "These further numbers aren't settled. Another state at a charge of 0 isn't counted, since some of the charge is in a band. If it is counted, then by DD-RSH-CAM's own states, at +1, 0 and −1, (+1/0) lies 0.55 eV inside the conduction band. The energy of so spread an electron depends on the cell. At its one k-point, the perfect crystal's lowest empty level lies 1.11 eV above the conduction-band bottom, and the electron gains up to 0.43 eV by exchange with itself.", "A shallow level's depth isn't the hybrid's own, since the model takes its mass and permittivity from the study in r²SCAN. In our tests on nine oxides of Zn, Cd or main-group metals, DD-RSH-CAM's gap was always wider than the measured one, by 0.7 eV on average. So this gap may be too wide, and levels may lie nearer one edge or both than is given.", "The remaining notes are on the crystal's structure and ground state.", "The crystal lies 44 meV per atom above another structure of this formula, a measured one (COD 4031807) in space group P6_3/mmc."]}, "run_times": {"this_property": ["Our DFT code, r²SCAN DFPT permittivity and Born charges with their ground state (10 atoms, 5×5×5 k-mesh, further k-points of its own for the field's response): 16 s on 16 vCPUs (AMD EPYC).", "Our DFT code, RPA@r²SCAN dielectric matrix at one q-point with its ground state (10 atoms, 4 k-points, 999 empty bands, 150 eV screening cutoff): 11 s on 16 vCPUs (AMD EPYC).", "Our DFT code, DD-RSH-CAM single point (10 atoms, 98 k-points): 38 s on 16 vCPUs (AMD EPYC).", "Our DFT code, DD-RSH-CAM's screened stand-in single point with band energies (10 atoms, 98 k-points, bands at 3 k-points): 53 s on 16 vCPUs (AMD EPYC).", "Our DFT code, r²SCAN single point (10 atoms, 98 k-points): 7 s on 4 vCPUs (AMD EPYC).", "Our DFT code, HSE06 single point with band energies (10 atoms, 98 k-points, bands at 3 k-points): 50 s on 16 vCPUs (AMD EPYC).", "Our DFT code, r²SCAN single point with band energies (10 atoms, 196 k-points, bands at 4 k-points): 9 s on 4 vCPUs (AMD EPYC).", "Our DFT code, r²SCAN DFPT Γ-point phonons, permittivity and Born charges with their ground state (10 atoms, 5×5×5 k-mesh, further k-points of its own for the field's response): 31 s on 16 vCPUs (AMD EPYC).", "pydefect, finite-size charge corrections, 12 runs: 2 to 3 s each on 4 vCPUs (AMD EPYC), summing to 26 s.", "Its runs, timed or not, include those on the perfect crystal, and the semilocal search for the defect's structures."]}}